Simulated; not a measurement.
{"formula": "PbLaBr5", "space_group": "P2_1/m", "property": "relaxed structure and formation energy", "method": {"name": "r²SCAN+rVV10", "program": "dft", "known_error": "On layered crystals in our tests, it missed measured formation enthalpies by 0.08 eV per atom and volumes by 1.9% on average. Its competing phases and elements may have used any of our builds. Put on one zero, their energies agreed within 0.13 meV per atom in nine of ten, but about one magnetic run in fifty ended in another state."}, "notes": ["The values with spin–orbit coupling rest on a further run, with no atom moved. All the others leave it out. In our tests on four compounds of Pb, formation energies lay 0.12 eV per atom below measured enthalpies on average without the coupling, and 0.03 below with it.", "The hull is built from a list of measured and predicted phases of these elements, in the same method. Most of those were relaxed by a learned potential and then loosely by DFT, which in a few left the potential's cell as it was.", "Without spin–orbit coupling, which lowers free atoms of Tl, Pb, Bi and Po, the cohesive energy is too high.", "A label such as Br1 counts that element's sites, in the structure's order.", "Our list of phases has no other structure of this formula, so none was compared.", "Without spin–orbit coupling, the gap in r²SCAN+rVV10 of a halide of Tl or Pb is typically about 10% too narrow.", "With spin–orbit coupling a gap in r²SCAN+rVV10 is usually too narrow, so it needn't be nearer the real one than the gap without."], "values": {"formation_energy_eV_per_atom": -1.701, "energy_above_hull_meV_per_atom": 66, "cohesive_energy_eV_per_atom": 3.81, "band_gap_eV": 3.25, "gap_is_direct": false, "least_direct_gap_eV": 3.3, "density_g_per_cm3": 5.28, "volume_Å3_per_atom": 33.5, "magnetic_order": "none", "formation_energy_with_spin_orbit_eV_per_atom": -1.658, "band_gap_with_spin_orbit_eV": 2.86, "least_direct_gap_with_spin_orbit_eV": 2.94, "dimensions_of_bonding": 2, "is_polar": false, "nearest_neighbours_Å": {"La–Br": 2.91, "Pb–Br": 2.97}, "neighbours": {"Pb": "7 Br at 2.97 to 3.32 Å [1 more Br at 3.77 Å]", "La": "7 Br at 2.91 to 3.14 Å", "Br1": "3 Pb (1 at 2.97 and 2 at 3.03 Å)", "Br2": "3 La (2 at 3.05 and 1 at 3.14 Å)", "Br3": "2 La at 2.95 Å (97° apart)", "Br4 and Br5": "1 La at 2.91 to 2.99 Å and 2 Pb at 3.17 to 3.32 Å"}, "lowest_mixture_of_other_formulas": [{"formula": "LaBr3", "space_group": "P6_3/m", "share_of_atoms": 0.571, "formation_energy_eV_per_atom": -2.301, "structure_is_from": "the Materials Project"}, {"formula": "PbBr2", "space_group": "Pnma", "share_of_atoms": 0.429, "formation_energy_eV_per_atom": -1.055, "structure_is_from": "the Materials Project"}], "energy_above_that_mixture_meV_per_atom": 66}, "structure": {"cell": {"a": 7.848, "b": 4.42, "c": 13.523, "beta": 88.76}, "sites": [["Pb", "2e", 0.0709, 0.25, 0.1426], ["La", "2e", 0.5777, 0.25, 0.6549], ["Br", "2e", 0.1603, 0.25, 0.9284], ["Br", "2e", 0.308, 0.25, 0.4868], ["Br", "2e", 0.649, 0.25, 0.2813], ["Br", "2e", 0.6407, 0.25, 0.8725], ["Br", "2e", 0.9468, 0.25, 0.6739]], "relaxed_in": "r²SCAN+rVV10", "before_relaxation": {"source": "a calculated one from the Alexandria database", "space_group": "P2_1/m", "cell": {"a": 8.419, "b": 4.476, "c": 14.09, "beta": 92.66}, "sites": [["Pb", "2e", 0.0896, 0.25, 0.136], ["La", "2e", 0.5838, 0.25, 0.6505], ["Br", "2e", 0.1446, 0.25, 0.9285], ["Br", "2e", 0.3174, 0.25, 0.4846], ["Br", "2e", 0.6184, 0.25, 0.2908], ["Br", "2e", 0.6462, 0.25, 0.8651], ["Br", "2e", 0.9283, 0.25, 0.6824]]}}, "notes_on_the_results": {"notes": ["DFT reaches this structure both by itself and after a learned potential has taken the relaxation's first steps. No distortion of lower symmetry was looked for, except any that an order of spins or orbitals brings, so the crystal may be unstable against one.", "Through its 7 Br, Pb shares faces with 2 Pb, and edges with 2 Pb and 2 La. Through its 7 Br, La shares edges with 2 Pb and 4 La.", "The strongest bonds, judged by their lengths, form layers, and the shortest contact between those is Br–Br at 3.76 Å.", "The formation energy is relative to fcc Pb, double hcp La and solid Br₂.", "No moments survive from a start with parallel spins.", "The band gap is indirect, from a point near k = (0.5, 0.24, 0.5) to the zone-boundary point k = (0.5, 0, 0). The least direct gap lies at the zone-boundary point k = (0.5, 0, 0). Here k is in the reciprocal axes of the conventional cell."]}, "run_times": {"relaxation_and_ground_state": ["The learned potential PET-MAD, first guess at the structure, which DFT may not use (14 atoms): 12 s on 4 vCPUs (AMD EPYC).", "r²SCAN+rVV10 single point, 2 runs (14 atoms): 13 s (16 k-points) and 34 s (24 k-points, spin-polarised) on 4 vCPUs (Intel Xeon).", "r²SCAN+rVV10 single point (14 atoms, 24 k-points, spin-polarised): 6 s on 16 vCPUs (AMD EPYC).", "r²SCAN+rVV10 relaxation, 4 runs (14 atoms): from 9 s (24 k-points, 8 steps) to 16 s (100 k-points, 2 steps) on 16 vCPUs, summing to 50 s.", "r²SCAN+rVV10 single point with band energies, 2 runs (14 atoms, 24 k-points): 6 s (bands at 14 k-points) and 9 s (bands at 56 k-points) on 16 vCPUs (Intel Xeon).", "r²SCAN+rVV10+SOC single point with band energies, 2 runs (14 atoms, 16 k-points): 17 s (bands at 13 k-points) and 24 s (with a search for the band edges over many further k-points) on 16 vCPUs (Intel Xeon).", "Together these used 34 vCPU-minutes."]}}